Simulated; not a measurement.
{"formula": "P2Te2O9", "space_group": "Cc", "property": "point defect", "of": {"defect": "F on O's site", "site": ["O", "4a", 0.0736, 0.0934, 0.1651]}, "method": {"name": "r²SCAN supercell at one k-point, searched from several starting structures in PBEsol, corrected for its size, and set against HSE06's band edges", "program": "VASP 6.6.1, with our DFT code for the band edges and the permittivity, and pydefect 0.10.1 for the correction", "known_error": "Twenty donors' levels were 0.15 eV from measured ones on average, but the seven deeper than 0.1 eV were 0.4 off and the worst 1.4; formation energies were 0.5 eV off for Schottky and Frenkel pairs, nearly all in halides, and a like calculation of neutral oxygen vacancies was 0.8 eV off."}, "notes": ["The remaining notes are on the crystal's structure and ground state.", "The gap in r²SCAN is typically 20 to 30% too narrow, by our tests.", "With spin–orbit coupling a gap in r²SCAN is usually too narrow, so it needn't be nearer the real one than the gap without."], "caution": "Some of these results are doubtful; see the notes after them.", "structure": {"cell": {"a": 5.373, "b": 13.675, "c": 9.606, "beta": 103.4}, "sites": [["P", "4a", 0, 0.0971, 0], ["P", "4a", 0.0588, 0.1832, 0.5913], ["Te", "4a", 0.0252, 0.4697, 0.0574], ["Te", "4a", 0.256, 0.2104, 0.2947], ["O", "4a", 0.0051, 0.2039, 0.9519], ["O", "4a", 0.0103, 0.1909, 0.4268], ["O", "4a", 0.0411, 0.2831, 0.6618], ["O", "4a", 0.0736, 0.0934, 0.1651], ["O", "4a", 0.1932, 0.0352, 0.9415], ["O", "4a", 0.2297, 0.4455, 0.4416], ["O", "4a", 0.3296, 0.1407, 0.6469], ["O", "4a", 0.3566, 0.3842, 0.1314], ["O", "4a", 0.4754, 0.1082, 0.3872]], "relaxed_in": "r²SCAN", "starting_structure": "a measured one from the Crystallography Open Database"}, "values": {"host_band_gap_eV": 5.07, "stable_charges": [1, 0, -1], "further_charges_may_be_stable": true, "transition_levels": [{"charges": "+1/0", "above_valence_band_eV": 3.77, "below_conduction_band_eV": 1.3}, {"charges": "0/-1", "above_valence_band_eV": 3.8, "below_conduction_band_eV": 1.27}], "formation_energy_with_fermi_level_at_valence_band_top_eV": {"+1": -1.77, "0": 1.99, "-1": 5.8}, "formation_energy_with_fermi_level_in_mid_gap_eV": 0.76, "growth_for_these_energies": {"favours_the_defect": "most", "chemical_potentials_from_elements_at_0_K_eV": {"F": -3.02, "O": -1.87}, "in_equilibrium_with": ["elemental Te", "solid P₂TeO₇ from our own calculations", "solid PTeO₄F from our own calculations"]}, "unpaired_electrons": {"+1": 0, "0": 1, "-1": 0}}, "ground_state": {"method": "r²SCAN", "program": "our DFT code", "energy_above_hull_meV_per_atom": 0, "magnetic_order": "none"}, "notes_on_the_results": {"notes": ["Charges from +1 to −3 were calculated, in a supercell of 78 atoms whose images lie 10.6 Å apart. There, at one mean-value k-point, away from Γ, VASP relaxed 20 defect structures with PBEsol, and then, with r²SCAN, the best at each charge that the defect held. A relaxation stops, often at its first step in the second functional, once it is predicted to gain under 4 meV more in the first or 8 meV in the second, and that gain is counted. One that runs out of steps may have up to 50 meV left. The size correction (after Kumagai and Oba) uses a static permittivity of 12.9 to 19.0 by axis. Of three sites it is on the one that is lowest at a charge of +1, by 0.14 and 0.23 eV in PBEsol. Its other charges were started only there, and on another site its levels may differ. Of the nine sites that O has, only three were calculated.", "Aligned by the mean electrostatic potential, HSE06's valence-band top lies 0.60 eV below r²SCAN's, and its conduction-band bottom 0.32 eV above r²SCAN's, whose gap is 4.15 eV with the supercell's settings. These values leave out spin–orbit coupling, which narrows the ground state's gap by 0.14 eV. Unless it is said below, a deep level stays put while those edges move, so its depth changes by that edge's shift.", "At a charge of +1, it has 1 P at 1.60 Å, where O had 1 P at 1.54 Å and 1 Te at 2.12 Å (of which 1 Te is now 2.63 Å away), and lies 0.3 Å off the site. At a charge of 0, with one unpaired electron and 66% of the atoms' spin on one Te, it has 1 P at 1.58 Å, where O had 1 P at 1.54 Å and 1 Te at 2.12 Å (of which 1 Te is now 2.81 Å away), and lies 0.6 Å off the site. At a charge of −1, it has 1 Te at 1.97 Å, where O had 1 P at 1.54 Å and 1 Te at 2.12 Å (of which 1 P is now 2.77 Å away), and lies 1.5 Å off the site. At a charge of −3, it has 1 Te at 2.00 Å, where O had 1 P at 1.54 Å and 1 Te at 2.12 Å (of which 1 P is now 2.76 Å away), and lies 1.3 Å off the site, and one Te atom has moved 1.1 Å towards the defect's site.", "The following capture's numbers are only for information, and aren't settled, since the energy of one of its two charges isn't. At a charge of −3 the defect can capture a hole from the valence-band top, which frees 3.65 eV. The atoms then move, by 8.6 amu^½ Å in mass-weighted distance, and give 1.38 eV to phonons, so the emission peaks at 2.28 eV. Of that relaxation, 0.24 eV is the correction for the cell's size, mostly for the ions' polarisation beyond it. The motion and its forces are only those within the cell. By the forces that set off that motion, the phonons' mean energy is 48 meV, and so the Huang–Rhys factor is 29. That makes the band 0.61 eV wide at half its height in the cold, and 0.71 eV at 300 K. The two states' parabolas cross 0.94 eV up, which is the classical barrier to capture without light. Any error in HSE06's gap passes into these energies. This capture is at the level (−2/−3), 3.65 eV above the valence-band top and 1.42 eV below the conduction-band bottom. That isn't among the levels above, since the state at a charge of −2 misses being stable by 0.31 eV where it comes nearest. In that state, with one unpaired electron and 56% of the atoms' spin on one Te, it has 1 Te at 1.97 Å, where O had 1 P at 1.54 Å and 1 Te at 2.12 Å (of which 1 P is now 2.78 Å away), and lies 1.4 Å off the site, and one Te atom has moved 0.8 Å towards the defect's site.", "At a charge of −3 at least one starting structure didn't settle, or rearranged the whole cell, and is left out.", "At a charge of −3, but for the move of the conduction-band bottom to HSE06's, electrons are bound hardly more deeply than in the perfect crystal, if at all, and may lie on the host. So that charge isn't counted. Whether a charge more negative than −1 is stable isn't known, since that turns on an energy that this method can't give.", "These numbers aren't settled, and are only for information. With the Fermi level at the valence-band top, the formation energy came out at 10.07 eV at a charge of −2 and 13.73 eV at −3. Counted from the valence-band top, the runs put the level (−1/−3) at 3.96 eV.", "F₂ and O₂ are taken as no richer than at 1000 K and 1 bar, and all else is at 0 K. With the Fermi level less than 1.77 eV above the valence-band top its energy is below zero, so it would form until it had pushed the Fermi level back.", "By this method, the last electron at a charge of −1 is bound hardly more deeply, if at all, than one that traps itself in the perfect crystal, which gains 1.18 eV with its self-interaction avoided. So it may belong or pass to the host, and that charge may not be stable. The charge 0 is stable by only 0.02 eV, which is within this method's error, so it may not be stable at all. Only the nearest neighbours are listed, so longer bonds may be left out. HSE06 often makes so wide a gap too narrow, by a few tenths of an eV or, in the widest, by over 2 eV, so levels may lie further from one edge or both than is given, and one just inside the true gap may be missed. The edges' error also passes into the formation energies of charged states, and of those with a shallow or localised carrier."]}, "run_times": {"this_property": ["Our DFT code, r²SCAN single point (26 atoms, 30 k-points): 17 s on 4 vCPUs (AMD EPYC).", "Our DFT code, HSE06 single point with band energies (26 atoms, 20 k-points, bands at 2 k-points): 90 s on 16 vCPUs (AMD EPYC).", "Our DFT code, r²SCAN single point with band energies (26 atoms, 75 k-points, bands at 4 k-points): 15 s on 16 vCPUs (AMD EPYC).", "Our DFT code, r²SCAN DFPT Γ-point phonons, permittivity and Born charges with their ground state (26 atoms, 30 k-points, further k-points of its own for the field's response): 74 s on 16 vCPUs (AMD EPYC).", "pydefect, finite-size charge corrections, 23 runs: 2 to 3 s each on 4 vCPUs (AMD EPYC), summing to 55 s.", "Its runs, timed or not, include those on the perfect crystal, and any on an element, but not those behind its hull of competing phases."]}}